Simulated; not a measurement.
{"formula": "TaVPd4", "space_group": "C2/m", "property": "Bader charges", "method": {"name": "r²SCAN, with Bader's analysis of the density", "program": "our DFT code", "known_error": "In our tests on over 100 crystals, our DFT code's and VASP's mean charges of an element differed by 0.01 e in the median, and by about 0.3 e at most, in perchlorates, where our DFT code's match a calculation with all the electrons."}, "notes": ["A Bader charge is not an oxidation state: in a salt it's usually smaller, and in an alloy it also counts how the atoms share the space.", "Our own script averages the atoms' charges, and gives any maximum of the density on a bond between two like atoms of a non-metal or metalloid to those atoms.", "Electrons between the atoms, as in an electride, count as an atom's unless the density has a maximum there.", "The values leave out spin–orbit coupling.", "The remaining notes are on the crystal's structure and ground state.", "A non-collinear magnetic order, of which none was calculated, may be lower.", "r²SCAN can give a metal moments that are too large, or that the real one lacks, and can choose the wrong order."], "values": {"mean_charges_e": {"Ta": 1.46, "V": 1.15, "Pd": -0.65}, "mean_basin_volumes_Å3": {"Ta": 13.3, "V": 10.4, "Pd": 16.7}}, "structure": {"cell": {"a": 4.706, "b": 8.424, "c": 4.699, "beta": 104.02}, "sites": [["Ta", "2a", 0, 0, 0], ["V", "2d", 0, 0.5, 0.5], ["Pd", "4g", 0, 0.3379, 0], ["Pd", "4h", 0, 0.1628, 0.5]], "relaxed_in": "r²SCAN", "starting_structure": "a calculated one from the Alexandria database"}, "ground_state": {"method": "r²SCAN", "program": "our DFT code", "energy_above_hull_meV_per_atom": 15, "magnetic_order": "antiferromagnetic"}, "run_times": {"this_property": ["Our DFT code, r²SCAN single point with Bader charges (12 atoms, 486 k-points, spin-polarised): 57 s on 16 vCPUs (AMD EPYC)."]}}